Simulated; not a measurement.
{"formula": "Cs4Np3VS8", "space_group": "R-3m", "property": "magnetic ground state among collinear orders", "method": {"name": "r²SCAN+rVV10", "program": "dft", "known_error": "On compounds of Ce, Yb and the actinides in our tests, it told rightly whether a magnet has a net moment or is an antiferromagnet in 29 of 41, and gave moments to 30 of 43 that have no magnetic order."}, "notes": ["The moments are spins alone, and a site's is that within a sphere whose radius is about 0.4 of its atom's shortest bond.", "A label such as S1 counts that element's sites, in the structure's order.", "The values with spin–orbit coupling rest on a further run, with no atom moved and the spins started along c. All the others leave it out. A small change in an actinide's spin doesn't show that the coupling matters little.", "The polarisation is averaged over about 0.1 eV.", "A partly filled 5f shell has several states in r²SCAN, and a calculation can end in one that is up to 0.1 eV per atom above the lowest, with another gap and another ranking of the magnetic orders.", "The moments on neptunium are the spins alone, without the orbital moment, which opposes the spin and is usually as large or larger. The real moments on neptunium, and their order, may be quite different, or they may vanish.", "Without a U, r²SCAN+rVV10 can turn an insulating sulfide or selenide with moments into a metal, as r²SCAN did GaV₄S₈ in our tests, though most such metals had no gap in HSE06 either.", "r²SCAN+rVV10 can give a metal moments that are too large, or that the real one lacks, and can choose the wrong order."], "caution": "Some of these results are doubtful; see the notes after them.", "values": {"magnetic_order": "ferromagnetic", "kind_of_order_is_decided_in_this_method": false, "net_moment_μB_per_formula_unit": 14.0, "magnetisation_T": 0.36, "site_moments_μB": {"Np": 3.45, "V": 2.47, "S1": -0.05, "S2": -0.05}, "spin_polarisation_at_fermi_level_percent": 100, "whole_band_gap_of_the_insulating_spin_eV": 2.83, "with_spin_orbit": {"sizes_of_spin_moments_μB": {"Np": 3.3, "V": 2.48}, "net_spin_moment_μB_per_formula_unit": 13.6}, "without_it_on_the_same_k_points": {"sizes_of_spin_moments_μB": {"Np": 3.45, "V": 2.47}, "net_spin_moment_μB_per_formula_unit": 14.0}, "list_of_orders": [{"order": "spins opposed in none of the Np–Np pairs at 4.04 Å, none of the Np–V pairs at 4.04 Å and all of the Np–Np pairs at 8.36 Å", "energy_meV_per_magnetic_atom": 0.0}, {"order": "parallel spins", "energy_meV_per_magnetic_atom": 0}, {"order": "spins opposed in none of the Np–Np pairs at 4.04 Å, all of the Np–V pairs at 4.04 Å and all of the Np–Np pairs at 8.36 Å", "energy_meV_per_magnetic_atom": 22}, {"order": "Np opposed to V (spins opposed in none of the Np–Np pairs at 4.04 Å, all of the Np–V pairs at 4.04 Å and none of the Np–Np pairs at 8.36 Å)", "energy_meV_per_magnetic_atom": 22}]}, "structure": {"cell": {"a": 8.077, "c": 24.092}, "sites": [["Cs", "3a", 0, 0, 0], ["Cs", "9e", 0.5, 0, 0], ["Np", "9d", 0.5, 0, 0.5], ["V", "3b", 0, 0, 0.5], ["S", "6c", 0, 0, 0.2296], ["S", "18h", 0.1608, 0.8392, 0.5599]], "relaxed_in": "r²SCAN+rVV10", "starting_structure": "a calculated one from the Alexandria database"}, "ground_state": {"method": "r²SCAN+rVV10", "program": "dft", "energy_above_hull_meV_per_atom": 45}, "notes_on_the_results": {"notes": ["By their coarse meshes of k-points, the list's energies can be several meV off.", "The magnetic order is undecided, since the lowest states are too close to rank with confidence. One of them has opposed spins and no net moment, and the values are for another.", "No state is clearly lower than this one, of those found from nine collinear starts. The list's distances and energies, per Np or V atom, are from rougher runs with fewer k-points, on the structure relaxed from parallel spins. With the full k-points, and relaxed only where that promised a gain, the best other state lies 0.1 meV per Np or V atom lower. That is so slight that parallel spins are shown by convention. The list leaves out further states, from +34 up.", "The ground state's Fermi level lies about 0.3 eV below a gap of about 0.5 eV, with 1 hole between them for every 16 atoms. It is a half-metal, with its gap in the minority spin. r²SCAN puts the filled 5f levels of neptunium too high and the empty ones too low, which can close a gap, and then makes its magnetic order and spin polarisation unreliable."]}}